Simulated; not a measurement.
{"material": "amorphous Al₇₈Ti₂₂ oxide", "family": "silicate glasses and oxynitrides", "design": {"base": "Al", "second": "Ti", "second_percent": 22, "third": null, "third_percent": 0, "fourth": null, "fourth_percent": 0, "nitrogen": 0}, "nominal_atomic_percent": {"Al": 29.89, "O": 61.69, "Ti": 8.43}, "method": "One cell of this glass, which learned potentials quenched from the melt and DFT then relaxed. One cell's values scatter about the glass's. Springs kept the hot anions from pairing. So fast a quench leaves more disorder than a real glass has, and the composition may really crystallise or unmix. VASP then calculated the cells in r²SCAN+rVV10 at one k-point, without spin. A learned potential proposes how the ions follow a strain or a field, and directions in which it slides are pinned. That can leave one cell's modulus a fifth too high. The moduli are Voigt's averages, an upper bound. Neighbours are counted within 1.32 times the cation's usual distance to its three nearest anions, and their means are over the cations. The mean bond length averages each kind of bond's median. The formation energy is from the elements' crystals and molecules, with no correction. The electrons' responses are plain r²SCAN's. The spectrum is of independent electrons on a finer mesh, with the empty bands raised by HSE06's shift. Tauc's line is fitted where α is 30,000 to 200,000 per cm, and no gap is given where it ends well below the cells' lowest transitions. The index is at 633 nm, from ε∞ in a finite field, with that spectrum's dispersion.", "check_against_measurements": {"summary": "Against measurements on dense films and bulk glasses of oxides and oxynitrides, this method's mean error, and its root-mean-square error in a change, were: density 1% low and 5% (45 cases); Young's modulus 18% low and 21% (29 cases); index 1% high and 3% (34 cases); dielectric constant κ 3% low and 37% (76 cases); Tauc gap 13% low and 23% (31 cases, and 1 with no value). Over amorphous materials of all sorts, they were 1% high and 2% for 50 bond lengths, and 1% high and 13% for 53 coordination numbers. No formation energy or thermal conductivity was compared.", "properties": {"density": {"bar": "met", "least_change_taken_as_resolved": "12%"}, "Young's modulus": {"bar": "missed, with an error in a change of 21% (23% among films), against a bar of 11% and 64% for predicting no change", "least_change_taken_as_resolved": "26%"}, "refractive index": {"bar": "missed, with an error in a change of 4.1% among films, against a bar of 3.5% and 19% for predicting no change", "least_change_taken_as_resolved": "7%"}, "dielectric constant κ": {"bar": "missed, with an error in a change of 37% (45% among films), against a bar of 15% and 90% for predicting no change", "least_change_taken_as_resolved": "57%"}, "Tauc gap": {"bar": "missed, with an error in a change of 23%, against a bar of 9% and 39% for predicting no change", "least_change_taken_as_resolved": "26%"}, "mean bond length": {"bar": "missed, with an error in a change of 2.7% among films, against a bar of 2% and 22% for predicting no change", "least_change_taken_as_resolved": "4%"}, "mean coordination number": {"bar": "missed, with an error in a change of 13% (15% among films), against a bar of 10% and 69% for predicting no change", "least_change_taken_as_resolved": "17%"}}}, "atoms_in_the_cell": {"Al": 30, "O": 63, "Ti": 9}, "density_g_per_cm3": 3.36, "youngs_modulus_gpa": 136.363, "mean_coordination": 4.897, "mean_bond_length_angstrom": 1.843, "formation_energy_ev_per_atom": -3.226, "static_dielectric_constant": 12.672, "refractive_index": 1.858, "tauc_gap_ev": 4.137, "bulk_modulus_gpa": 122.468, "shear_modulus_gpa": 51.872, "electronic_dielectric_constant": 3.349, "hse06_gap_between_levels_at_gamma_ev": 4.103, "failures": [], "structure_from_the_learned_potential": {"cubic_cell_side_angstrom": 10.373, "positions_angstrom": {"Al": [[3.689, 7.083, 1.289], [1.155, 7.526, 4.497], [7.699, 8.695, 7.711], [0.656, 8.533, 1.334], [3.718, 5.949, 4.284], [10.183, 2.847, 2.667], [1.885, 3.242, 5.424], [6.276, 6.982, 2.552], [0.665, 0.752, 9.379], [9.011, 5.678, 4.162], [3.164, 1.304, 7.886], [8.29, 4.654, 1.473], [0.407, 4.423, 8.195], [3.217, 8.852, 5.822], [8.418, 9.716, 0.041], [6.697, 3.343, 5.036], [4.825, 9.632, 3.134], [7.361, 8.066, 4.734], [5.096, 9.769, 7.747], [7.245, 4.194, 8.091], [9.561, 6.772, 9.677], [5.618, 8.823, 10.319], [6.641, 6.283, 10.232], [7.932, 0.494, 5.824], [9.534, 3.324, 5.879], [6.123, 1.552, 9.763], [8.946, 2.171, 8.495], [1.63, 3.014, 10.278], [7.012, 1.884, 2.72], [4.345, 3.894, 6.431]], "O": [[6.712, 10.162, 6.911], [5.003, 2.568, 5.301], [0.247, 3.199, 4.355], [4.733, 6.756, 10.21], [4.703, 4.002, 10.06], [2.685, 5.68, 0.75], [4.617, 9.019, 1.482], [8.277, 4.313, 5.042], [2.831, 0.612, 2.049], [6.568, 5.267, 1.479], [0.789, 8.879, 3.169], [0.146, 2.698, 9.27], [0.19, 0.459, 4.742], [8.952, 3.947, 7.716], [1.391, 8.804, 5.931], [5.387, 0.915, 3.184], [8.408, 5.549, 10.32], [6.159, 8.425, 8.628], [0.718, 3.872, 6.577], [9.243, 0.619, 9.444], [0.223, 1.112, 2.429], [4.895, 1.234, 8.559], [8.271, 9.554, 4.552], [7.93, 0.478, 2.225], [8.659, 8.267, 9.285], [2.407, 8.246, 1.24], [3.377, 9.655, 4.172], [1.745, 6.141, 3.202], [7.269, 7.487, 6.4], [2.385, 1.467, 9.825], [0.209, 6.906, 0.776], [1.286, 0.668, 7.724], [1.087, 9.739, 0.012], [0.959, 3.582, 1.433], [6.758, 7.724, 0.939], [6.605, 5.759, 8.54], [6.22, 3.919, 6.716], [0.152, 6.081, 8.487], [5.941, 8.413, 3.709], [3.207, 4.373, 4.957], [9.124, 9.499, 6.959], [9.606, 5.154, 2.551], [2.043, 4.282, 9.147], [4.584, 8.139, 6.762], [4.542, 6.359, 2.687], [8.469, 2.993, 2.055], [4.112, 5.352, 7.608], [2.493, 1.818, 4.436], [7.533, 1.789, 4.617], [3.623, 10.306, 6.838], [6.735, 10.297, 10.233], [3.028, 2.793, 6.961], [4.056, 9.478, 9.493], [6.034, 2.258, 1.042], [7.648, 6.678, 3.638], [6.068, 3.433, 3.283], [9.342, 9.099, 1.433], [9.069, 1.697, 6.705], [10.057, 6.761, 4.93], [7.318, 2.658, 9.055], [3.678, 3.368, 2.299], [5.24, 5.927, 5.307], [2.865, 7.27, 4.994]], "Ti": [[1.81, 0.285, 3.535], [5.205, 3.814, 1.521], [9.322, 10.162, 3.035], [2.953, 9.934, 0.492], [4.21, 2.249, 3.732], [3.64, 5.243, 9.398], [5.565, 6.633, 6.926], [0.303, 10.155, 6.423], [1.082, 5.527, 1.725]]}}, "structure_relaxed_by_dft": {"cubic_cell_side_angstrom": 10.357, "positions_angstrom": {"Al": [[3.682, 7.059, 1.294], [1.16, 7.523, 4.483], [7.691, 8.697, 7.745], [0.676, 8.513, 1.343], [3.736, 5.963, 4.301], [10.194, 2.833, 2.654], [1.885, 3.264, 5.424], [6.276, 6.949, 2.549], [0.651, 0.758, 9.406], [9.011, 5.654, 4.163], [3.135, 1.311, 7.883], [8.281, 4.645, 1.466], [0.378, 4.447, 8.179], [3.223, 8.875, 5.799], [8.351, 9.792, 0.205], [6.686, 3.299, 4.989], [4.841, 9.59, 3.124], [7.351, 8.025, 4.735], [5.071, 9.766, 7.741], [7.215, 4.168, 8.052], [9.533, 6.81, 9.667], [5.597, 8.793, 10.294], [6.639, 6.279, 10.208], [7.923, 0.48, 5.815], [9.519, 3.302, 5.873], [6.086, 1.555, 9.737], [8.925, 2.166, 8.503], [1.634, 3.036, 10.249], [7.045, 1.845, 2.655], [4.335, 3.882, 6.406]], "O": [[6.702, 10.157, 6.925], [4.962, 2.568, 5.212], [0.246, 3.208, 4.341], [4.729, 6.735, 10.2], [4.684, 3.969, 10.055], [2.687, 5.66, 0.754], [4.609, 9.003, 1.473], [8.261, 4.284, 5.026], [2.856, 0.639, 2.077], [6.553, 5.25, 1.463], [0.8, 8.884, 3.179], [0.141, 2.703, 9.271], [0.135, 0.465, 4.727], [8.928, 3.929, 7.703], [1.392, 8.852, 5.874], [5.453, 0.867, 3.129], [8.406, 5.566, 10.318], [6.13, 8.373, 8.613], [0.709, 3.851, 6.582], [9.215, 0.633, 9.491], [0.241, 1.095, 2.427], [4.858, 1.238, 8.548], [8.229, 9.535, 4.514], [7.97, 0.447, 2.058], [8.629, 8.316, 9.328], [2.419, 8.244, 1.267], [3.414, 9.704, 4.171], [1.73, 6.164, 3.19], [7.263, 7.492, 6.412], [2.385, 1.482, 9.819], [0.237, 6.898, 0.757], [1.271, 0.662, 7.747], [1.095, 9.748, 0.067], [0.972, 3.573, 1.432], [6.739, 7.716, 0.948], [6.598, 5.734, 8.522], [6.2, 3.844, 6.679], [0.114, 6.109, 8.456], [5.934, 8.373, 3.709], [3.175, 4.432, 4.994], [9.1, 9.468, 6.92], [9.595, 5.154, 2.542], [2.024, 4.306, 9.116], [4.57, 8.15, 6.749], [4.537, 6.34, 2.692], [8.49, 2.978, 2.026], [4.129, 5.335, 7.601], [2.458, 1.83, 4.432], [7.546, 1.747, 4.57], [3.602, 10.312, 6.825], [6.668, 10.281, 10.185], [3.024, 2.785, 6.938], [4.03, 9.448, 9.474], [6.037, 2.24, 1.03], [7.641, 6.643, 3.638], [6.118, 3.399, 3.228], [9.345, 9.026, 1.488], [9.059, 1.673, 6.706], [10.045, 6.759, 4.925], [7.287, 2.649, 9.033], [3.682, 3.325, 2.323], [5.26, 5.933, 5.315], [2.879, 7.306, 4.958]], "Ti": [[1.788, 0.305, 3.555], [5.207, 3.794, 1.53], [9.324, 10.119, 3.047], [2.966, 9.936, 0.513], [4.191, 2.127, 3.668], [3.638, 5.235, 9.388], [5.557, 6.648, 6.939], [0.286, 10.164, 6.429], [1.069, 5.522, 1.726]]}}, "run_times": ["melt and quench on the learned potential PET-MAD-S 1.6 (with VASP's single points, to correct its pressure), 6 runs (99 to 102 atoms): 5,921 to 6,767 s each on 4 vCPUs (AMD EPYC).", "r²SCAN+rVV10 relaxation in VASP, 6 runs (99 to 102 atoms): 310 to 759 s each on 16 vCPUs (AMD EPYC).", "r²SCAN response to a field in VASP, 4 runs (99 to 102 atoms): 736 to 1,443 s each on 16 vCPUs (AMD EPYC).", "r²SCAN+rVV10 force constants in VASP, 4 runs (99 to 102 atoms): 638 to 797 s each on 16 vCPUs (AMD EPYC).", "r²SCAN+rVV10 elastic constants in VASP, 6 runs (99 to 102 atoms): 648 to 1,417 s each on 16 vCPUs (AMD EPYC, Intel Xeon).", "HSE06 levels in VASP, 4 runs (99 to 102 atoms): 132 to 257 s each on 16 vCPUs (AMD EPYC).", "r²SCAN optical spectrum in VASP, 4 runs (99 to 102 atoms): 263 to 619 s each on 16 vCPUs (AMD EPYC)."]}